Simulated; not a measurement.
{"formula": "La4CoRu", "space_group": "P2_1/c", "property": "Bader charges", "method": {"name": "r²SCAN, with Bader's analysis of the density", "program": "our DFT code", "known_error": "In our tests on over 100 crystals, our DFT code's and VASP's mean charges of an element differed by 0.01 e in the median, and by about 0.3 e at most, in perchlorates, where our DFT code's match a calculation with all the electrons."}, "notes": ["A Bader charge is not an oxidation state: in a salt it's usually smaller, and in an alloy it also counts how the atoms share the space.", "Our own script averages the atoms' charges, and gives any maximum of the density on a bond between two like atoms of a non-metal or metalloid to those atoms.", "Electrons between the atoms, as in an electride, count as an atom's unless the density has a maximum there.", "The remaining notes are on the crystal's structure and ground state.", "r²SCAN puts the magnetic metals Cr, Fe and Co too low in energy beside many of their compounds, so one that has been made can seem unstable, most of all where that element is among its competing phases."], "structure": {"cell": {"a": 7.911, "b": 6.633, "c": 7.892, "beta": 115.65}, "sites": [["La", "4e", 0.1588, 0.2141, 0.3206], ["La", "4e", 0.3336, 0.7107, 0.6513], ["Co", "2a", 0, 0, 0], ["Ru", "2d", 0.5, 0, 0.5]], "relaxed_in": "r²SCAN", "starting_structure": "a calculated one from the Alexandria database"}, "values": {"mean_charges_e": {"La": 0.92, "Co": -1.71, "Ru": -1.98}, "mean_basin_volumes_Å3": {"La": 30.7, "Co": 28.8, "Ru": 34.9}}, "ground_state": {"method": "r²SCAN", "program": "our DFT code", "energy_above_hull_meV_per_atom": 74, "magnetic_order": "none"}, "run_times": {"this_property": ["Our DFT code, r²SCAN single point with Bader charges (12 atoms, 240 k-points): 27 s on 16 vCPUs (AMD EPYC)."]}}